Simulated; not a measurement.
{"formula": "ThHg3", "space_group": "P6_3/mmc", "property": "optical response and colour of a metal", "method": {"name": "r²SCAN", "program": "dft", "known_error": "In our tests on 21 metals, its reflectance near 633 nm missed the measured one by 4 percentage points in the median, but by 19 to 28 in copper, TiN and AuAl₂, and in an earlier test by 38 in VN."}, "notes": ["The spectrum is that of independent particles, without local fields or spin–orbit coupling. The free electrons' damping isn't calculated, but taken as 0.1 eV. The transitions between bands are smeared by 0.1 eV, and their lifetimes, which would smooth peaks and dips, are left out.", "A reflectance is a flat surface's at normal incidence, and the colour is that of its mirror reflection in daylight. They and ε are means over polarisations. The film is free-standing and has that mean ε, and the sunlight is AM1.5G. The sphere is far smaller than the wavelength, and a value for a range is a mean over photon energy.", "The lowest plasmon is taken as the first energy at which ε₁ rises through zero with an ε₂ under 2, or under 5 if that zero is sharp. The strongest peak of energy loss can lie far higher. Over 8 eV ε₁ often grazes zero, so the plasmon can be many eV wide, and another zero could have counted. Its energy hasn't been tested against measurement."], "values": {"unscreened_plasma_energy_of_free_electrons_eV": 4.08, "least_unscreened_plasma_energy_over_polarisations_eV": 3.97, "polarisation_of_plasmon_and_onset": "none, as they are those of the mean ε", "lowest_plasmon_eV": 12.69, "interband_onset_eV": null, "reflectance_percent": {"450 nm": 42, "550 nm": 61, "633 nm": 69, "650 nm": 70}, "permittivity_at_633_nm": {"ε1": -9.8, "ε2": 13}, "interband_ε2": {"0.5 eV": 75, "0.75 eV": 72, "1 eV": 57, "1.25 eV": 36, "1.5 eV": 26, "2 eV": 12, "3 eV": 11, "5 eV": 8.1}, "plasmonic_quality_−ε1/ε2_at_633_nm": 0.76, "colour_CIELAB": {"L*": 82, "a*": 1, "b*": 17, "C*": 17}, "sunlight_absorbed_by_an_opaque_piece_percent": 34, "daylight_through_a_10_nm_film_percent": 34, "width_of_hyperbolic_range_eV": 0.0, "absorption_of_a_small_sphere_in_water_um2_per_um3": {"400 to 700 nm": 24, "700 to 1350 nm": 3.5}, "mean_interband_ε2_from_800_to_2500_nm": 53}, "structure": {"cell": {"a": 6.798, "c": 4.972}, "sites": [["Th", "2c", "1/3", "2/3", 0.25], ["Hg", "6h", 0.8386, 0.6772, 0.25]], "relaxed_in": "r²SCAN", "starting_structure": "a measured one from the Crystallography Open Database"}, "ground_state": {"method": "r²SCAN", "program": "dft", "energy_above_hull_meV_per_atom": 0, "magnetic_order": "none"}, "notes_on_the_results": {"notes": ["The free electrons' plasma energy is 4.08 eV (4.1 across c and 4.0 along c). With the transitions between bands, the lowest plasmon lies at 12.69 eV, where the mean ε₁ rises through zero and ε₂, with the free electrons' part, is 0.93.", "Up to 8 eV, the mean ε₂ of the transitions between bands has a local peak of 4.6 at 7.1 eV. It is already over 1 at 0.3 eV, the lowest energy that is looked at, so no onset is given. A clear window, in which it stays under 1 just above the plasmon, is looked for only where the plasmon lies under 5 eV.", "At 633 nm, by axis, ε is −13 + 9.4i across c and −2.5 + 20i along c. Depending on the polarisation, it reflects 76% across c and 56% along c, a contrast of 20 points.", "Between 0.5 and 5 eV, a small sphere of it in water absorbs with its most prominent peak at 2.60 eV, where its cross-section for each volume is 34 μm² per μm³ and ε is −2.3 + 6.5i for the polarisation that absorbs most. By 5 eV that cross-section has risen further, to 68. The sphere's plasmon needs ε₁ near −3.5 and a small ε₂.", "From 2.86 eV to 4.06 eV, ε₁ is negative for one polarisation and positive for another, and that is the widest of several such stretches. But to count as hyperbolic it has to be larger in size than ε₂ in both, and no such range is 0.05 eV wide. Within that stretch it comes nearest at 3.48 eV, where ε is 3.5 + 8.5i across c and −7.6 + 14i along c."]}, "run_times": {"this_property": ["r²SCAN single point with independent-particle optics (8 atoms, 441 k-points, 80 empty bands): 21 min on 4 vCPUs (AMD EPYC)."]}}